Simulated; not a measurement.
{"formula": "AsSe2", "space_group": "C2", "property": "infrared spectrum", "method": {"name": "r²SCAN+rVV10, from the harmonic vibrations at Γ and the Born charges, with the response to a field in r²SCAN", "program": "dft", "known_error": "In our tests of r²SCAN on 200 measured infrared and Raman lines of 41 crystals, half of the frequencies were within 1.6% and nine in ten within 7%, soft ones worst, but no intensity was compared with a measurement."}, "notes": ["By symmetry, the optical modes are 17A + 16B, seen in both Raman and infrared spectra.", "Only a few kinds of bond are examined in naming a mode's motion, so it may also stretch others.", "The lines are at their harmonic, transverse frequencies. Stability away from Γ wasn't calculated. Intensities are areas, averaged over directions and for a mole of the formula as it's written. A relative one has the largest as 100. Brackets give the direction of the field that is absorbed. Only the main shares of the kinetic energy are given.", "The remaining notes are on the crystal's structure and ground state.", "The gap in r²SCAN+rVV10 is typically 20 to 30% too narrow, by our tests."], "values": {"infrared_active_lines": 33, "strongest_line_cm-1": 212, "its_intensity_km_per_mol": 138, "total_intensity_km_per_mol": 426, "highest_polar_longitudinal_frequency_cm-1": 279, "lines": [{"frequency_cm-1": 26, "symmetry": "B (⊥ b)", "relative_intensity": 0, "raman_active": true, "kinetic_energy": "Se 70%, As 30%"}, {"frequency_cm-1": 27, "symmetry": "A (∥ b)", "relative_intensity": 0, "raman_active": true, "kinetic_energy": "Se 67%, As 33%"}, {"frequency_cm-1": 54, "symmetry": "B (⊥ b)", "relative_intensity": 0, "raman_active": true, "kinetic_energy": "Se 69%, As 31%"}, {"frequency_cm-1": 60, "symmetry": "A (∥ b)", "relative_intensity": 0, "raman_active": true, "kinetic_energy": "Se 65%, As 35%"}, {"frequency_cm-1": 64, "symmetry": "B (⊥ b)", "relative_intensity": 0, "raman_active": true, "kinetic_energy": "Se 82%, As 18%"}, {"frequency_cm-1": 65, "symmetry": "B (⊥ b)", "relative_intensity": 0, "raman_active": true, "kinetic_energy": "Se 81%, As 19%"}, {"frequency_cm-1": 72, "symmetry": "A (∥ b)", "relative_intensity": 2, "raman_active": true, "kinetic_energy": "Se 71%, As 29%"}, {"frequency_cm-1": 77, "symmetry": "B (⊥ b)", "relative_intensity": 0, "raman_active": true, "kinetic_energy": "Se 74%, As 26%"}, {"frequency_cm-1": 89, "symmetry": "A (∥ b)", "relative_intensity": 1, "raman_active": true, "kinetic_energy": "Se 87%"}, {"frequency_cm-1": 89, "symmetry": "B (⊥ b)", "relative_intensity": 0, "raman_active": true, "kinetic_energy": "Se 74%, As 26%"}, {"frequency_cm-1": 93, "symmetry": "A (∥ b)", "relative_intensity": 0, "raman_active": true, "kinetic_energy": "Se 81%, As 19%"}, {"frequency_cm-1": 108, "symmetry": "A (∥ b)", "relative_intensity": 63, "raman_active": true, "kinetic_energy": "Se 63%, As 37%"}, {"frequency_cm-1": 112, "symmetry": "A (∥ b)", "relative_intensity": 0, "raman_active": true, "kinetic_energy": "Se 62%, As 38%"}, {"frequency_cm-1": 114, "symmetry": "B (⊥ b)", "relative_intensity": 8, "raman_active": true, "kinetic_energy": "Se 87%"}, {"frequency_cm-1": 118, "symmetry": "B (⊥ b)", "relative_intensity": 4, "raman_active": true, "kinetic_energy": "Se 90%"}, {"frequency_cm-1": 125, "symmetry": "B (⊥ b)", "relative_intensity": 0, "raman_active": true, "kinetic_energy": "Se 66%, As 34%"}, {"frequency_cm-1": 126, "symmetry": "B (⊥ b)", "relative_intensity": 0, "raman_active": true, "kinetic_energy": "Se 68%, As 32%"}, {"frequency_cm-1": 134, "symmetry": "A (∥ b)", "relative_intensity": 4, "raman_active": true, "kinetic_energy": "Se 59%, As 41%"}, {"frequency_cm-1": 140, "symmetry": "A (∥ b)", "relative_intensity": 0, "raman_active": true, "kinetic_energy": "Se 63%, As 37%"}, {"frequency_cm-1": 193, "symmetry": "A (∥ b)", "relative_intensity": 73, "raman_active": true, "kinetic_energy": "Se 59%, As 41%", "motion": "stretches As–Se"}, {"frequency_cm-1": 197, "symmetry": "A (∥ b)", "relative_intensity": 7, "raman_active": true, "kinetic_energy": "Se 62%, As 38%", "motion": "stretches As–Se"}, {"frequency_cm-1": 197, "symmetry": "B (⊥ b)", "relative_intensity": 4, "raman_active": true, "kinetic_energy": "Se 59%, As 41%", "motion": "stretches As–Se"}, {"frequency_cm-1": 199, "symmetry": "B (⊥ b)", "relative_intensity": 0, "raman_active": true, "kinetic_energy": "Se 59%, As 41%", "motion": "stretches As–Se"}, {"frequency_cm-1": 212, "symmetry": "B (⊥ b)", "relative_intensity": 13, "raman_active": true, "kinetic_energy": "Se 50%, As 50%", "motion": "stretches As–Se"}, {"frequency_cm-1": 212, "symmetry": "B (⊥ b)", "relative_intensity": 100, "raman_active": true, "kinetic_energy": "As 52%, Se 48%", "motion": "stretches As–Se"}, {"frequency_cm-1": 217, "symmetry": "A (∥ b)", "relative_intensity": 11, "raman_active": true, "kinetic_energy": "Se 51%, As 49%", "motion": "stretches As–Se"}, {"frequency_cm-1": 219, "symmetry": "A (∥ b)", "relative_intensity": 3, "raman_active": true, "kinetic_energy": "As 53%, Se 47%", "motion": "stretches As–Se"}, {"frequency_cm-1": 249, "symmetry": "A (∥ b)", "relative_intensity": 0, "raman_active": true, "kinetic_energy": "Se 53%, As 47%", "motion": "stretches As–Se"}, {"frequency_cm-1": 255, "symmetry": "A (∥ b)", "relative_intensity": 0, "raman_active": true, "kinetic_energy": "Se 55%, As 45%", "motion": "stretches As–Se"}, {"frequency_cm-1": 262, "symmetry": "A (∥ b)", "relative_intensity": 0, "raman_active": true, "kinetic_energy": "Se 93%", "motion": "stretches Se–Se"}, {"frequency_cm-1": 270, "symmetry": "A (∥ b)", "relative_intensity": 0, "raman_active": true, "kinetic_energy": "Se 96%", "motion": "stretches Se–Se"}, {"frequency_cm-1": 273, "symmetry": "B (⊥ b)", "relative_intensity": 7, "raman_active": true, "kinetic_energy": "As 57%, Se 43%", "motion": "stretches As–Se"}, {"frequency_cm-1": 278, "symmetry": "B (⊥ b)", "relative_intensity": 3, "raman_active": true, "kinetic_energy": "As 56%, Se 44%", "motion": "stretches As–Se"}]}, "structure": {"cell": {"a": 15.449, "b": 4.167, "c": 11.925, "beta": 124.1}, "sites": [["As", "4c", 0.1322, 0, 0.4403], ["As", "4c", 0.1841, 0.9133, 0.059], ["Se", "4c", 0.0333, 0.2789, 0.932], ["Se", "4c", 0.0916, 0.3678, 0.5662], ["Se", "4c", 0.168, 0.7924, 0.8515], ["Se", "4c", 0.2039, 0.3793, 0.3512]], "relaxed_in": "r²SCAN+rVV10", "starting_structure": "a calculated one from the Alexandria database"}, "ground_state": {"method": "r²SCAN+rVV10", "program": "dft", "energy_above_hull_meV_per_atom": 15, "magnetic_order": "none"}, "notes_on_the_results": {"notes": ["The Born charges, as means over directions and each element's atoms, are 2.28 for As and −1.14 for Se. A line's dipole needn't follow from the mean Born charges, since their principal values run from 0.50 to 3.47 for As and from −2.31 to 0.29 for Se."]}, "run_times": {"this_property": ["r²SCAN+rVV10 finite-difference Γ-point phonons with their ground state (12 atoms, 80 k-points): 14 s on one H100 GPU.", "r²SCAN DFPT permittivity and Born charges with their ground state (12 atoms, 80 k-points, further k-points of its own for the field's response): 67 s on 16 vCPUs (AMD EPYC).", "Together these used 18 vCPU-minutes and 14 s of an H100."]}}